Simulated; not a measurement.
{"formula": "CaAcZn2", "space_group": "Fm-3m", "property": "relaxed structure and formation energy", "method": {"name": "r²SCAN", "program": "dft", "known_error": "On alloys and other crystals with few anions or none in our tests, it missed measured formation enthalpies by 0.05 eV per atom and volumes by 1.5% on average."}, "notes": ["A learned potential took the relaxation's first steps, and DFT finished it. No distortion of lower symmetry was looked for, except any that an order of spins or orbitals brings, so the crystal may be unstable against one.", "The values with spin–orbit coupling rest on a further run, with no atom moved. All the others leave it out.", "The hull is built from a list of measured and predicted phases of these elements, in the same method. Most of those were relaxed by a learned potential and then loosely by DFT, which in a few left the potential's cell as it was.", "The states at the Fermi level are averaged over about 0.1 eV.", "The formation energy is relative to fcc Ca, fcc Ac and hcp Zn.", "Our list of phases has no other structure of this formula, so none was compared.", "The relaxed crystal is itself among the listed phases, one from the Materials Project.", "Actinium has no stable isotope, so this crystal is radioactive."], "structure": {"cell": {"a": 7.595}, "sites": [["Ca", "4a", 0, 0, 0], ["Ac", "4b", 0.5, 0.5, 0.5], ["Zn", "8c", 0.25, 0.25, 0.25]], "relaxed_in": "r²SCAN", "before_relaxation": {"source": "a calculated one from the Materials Project", "space_group": "Fm-3m", "cell": {"a": 7.605}, "sites": [["Ca", "4a", 0, 0, 0], ["Ac", "4b", 0.5, 0.5, 0.5], ["Zn", "8c", 0.25, 0.25, 0.25]]}}, "values": {"formation_energy_eV_per_atom": -0.281, "energy_above_hull_meV_per_atom": 0, "cohesive_energy_eV_per_atom": 2.42, "band_gap_eV": 0.0, "states_at_fermi_level_per_eV_per_atom": 0.63, "unenhanced_sommerfeld_coefficient_mJ_per_K2_per_mol_of_atoms": 1.49, "density_g_per_cm3": 6.03, "volume_Å3_per_atom": 27.38, "magnetic_order": "none", "formation_energy_with_spin_orbit_eV_per_atom": -0.282, "band_gap_with_spin_orbit_eV": 0.0, "states_at_fermi_level_with_spin_orbit_per_eV_per_atom": 0.64, "dimensions_of_bonding": 3, "is_polar": false, "nearest_neighbours_Å": {"Ac–Zn": 3.29, "Ca–Zn": 3.29}, "neighbours": {"Ca": "8 Zn at 3.29 Å and 6 Ac at 3.80 Å", "Ac": "8 Zn at 3.29 Å and 6 Ca at 3.80 Å", "Zn": "4 Ac at 3.29 Å and 4 Ca at 3.29 Å"}, "shortest_distances_of_other_pairs_Å": {"Zn–Zn": 3.8}, "lowest_mixture_of_other_formulas": [{"formula": "AcZn", "space_group": "Pm-3m", "share_of_atoms": 0.5, "formation_energy_eV_per_atom": -0.268, "structure_is_by_analogy": true}, {"formula": "CaZn", "space_group": "Pnma", "share_of_atoms": 0.5, "formation_energy_eV_per_atom": -0.252, "structure_is_by_analogy": true}], "energy_above_that_mixture_meV_per_atom": -21}, "notes_on_the_results": {"notes": ["No lower state came from starting with parallel or opposed spins."]}, "run_times": {"relaxation_and_ground_state": ["The learned potential PET-MAD, first guess at the structure, which DFT may not use (4 atoms): 16 s on 4 vCPUs (Intel Xeon).", "r²SCAN single point, 11 runs: from 1 s (4 atoms, 432 k-points, light settings) to 1.7 min (8 atoms, 256 k-points, spin-polarised, light settings) on 4 vCPUs, summing to 4.7 min.", "r²SCAN relaxation, 2 runs (4 atoms): 7 s (7×7×7 k-mesh, 3 steps) and 22 s (2,000 k-points, 4 steps) on 4 vCPUs (AMD EPYC 9R45).", "r²SCAN single point with band energies (4 atoms, 432 k-points, bands at 72 k-points): 6 s on 4 vCPUs (Intel Xeon 6975P-C).", "r²SCAN single point with density of states (4 atoms, 11×11×11 k-mesh): 6 s on 4 vCPUs (Intel Xeon 6975P-C).", "r²SCAN+SOC single point with density of states (4 atoms, 11×11×11 k-mesh): 37 s on 4 vCPUs (Intel Xeon 6975P-C).", "Together these used 25 vCPU-minutes."]}}